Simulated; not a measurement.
{"title": "Selective deposition: MoO₂Cl₂ [dichlorodioxomolybdenum] on a layer of the inhibitor HBpin [pinacolborane] on amorphous Si₃N₄ with 4.3 NH₂ and 4.3 NH per nm²", "layer": {"each_molecule_binds_by": "HBpin + H* → BC₆H₁₂O₂* + H₂", "molecules_in_the_full_cell": 2, "molecules_per_nm2": 1.7, "note": "The layer is taken as given here, whether or not it would form and last at a process's temperature."}, "notation": "A star marks what is bound to the surface, and an inhibitor's group is written as its formula in square brackets.", "series": [{"series": "Selective deposition: MoO₂Cl₂ [dichlorodioxomolybdenum] on a layer of HBpin [pinacolborane] on each surface", "what_changes": "the surface"}, {"series": "Selective deposition: each precursor on a layer of HBpin [pinacolborane] on amorphous Si₃N₄ with 4.3 NH₂ and 4.3 NH per nm²", "what_changes": "the precursor"}, {"series": "Selective deposition: MoO₂Cl₂ [dichlorodioxomolybdenum] on a layer of each inhibitor on amorphous Si₃N₄ with 4.3 NH₂ and 4.3 NH per nm²", "what_changes": "the inhibitor"}], "method": {"slab": "The slab was cut from a glass that learned NEP potentials quenched from the melt, and that r²SCAN+rVV10 relaxed to zero stress. Its lower part is held, and the cut bonds there are capped with H. The learned PET-MAD-S 1.6 annealed both the glass and the slab's top, and r²SCAN+rVV10 then chose among several forms. Learned potentials proposed the layer's packing. For this record DFT relaxed all but the 39 held atoms of the slab's 145 (B₂Si₃₁C₁₂H₅₀N₄₆O₄), in a periodic cell of 10.73 by 10.87 Å at 87° (1.16 nm²) that is 27.5 Å high. Those atoms and that height are the full layer's.", "dft": "Plane-wave PAW DFT, with a cutoff of 540 eV (around which the plane waves fade out), the Γ point alone, Gaussian smearing of 0.01 eV and a dipole correction. Each gas is one molecule in a box, at the same cutoff. Structures were converged on r²SCAN+rVV10's own forces, to 0.05 eV/Å, or at worst 0.1, unless a doubt says otherwise, by our optimiser, in which a learned potential only chooses the next point. Each energy is then a single point with a search for lower electronic states, magnetic ones included. The values in HSE06-D3(BJ), optB88-vdW and rev-vdW-DF2 are such single points on r²SCAN+rVV10's structures, and not those methods' own minima or saddles.", "search": "The structures were proposed by the potential PET-MAD (PET-MAD-S 1.6, learned from r²SCAN without spin), with D3(BJ) added. For binding, the whole precursor was dropped on the layer from up to 32 starts, and the lowest were briefly annealed with the layer. A reaction's own start counts as bound too, unless the potential's way in to it has a hump that would hinder it. A lower start behind such a hump is noted, or listed as a reaction if it binds by over 1.8 eV. Each search's energies count from the lowest, in DFT, of a few forms of the layer alone, among them any lower one that it had itself made. These reactions were searched, unless a note says otherwise: up to three sorts with the face itself, at the roomiest places that the layer leaves, and the likeliest of a few sorts of attack on the inhibitor. For each, the precursor was lowered into the layer from up to 32 starts, held with its bonds half made, and annealed. The lowest structures were climbed to saddles, or scanned along those bonds. Where the top was low, the precursor was also drawn back out by stages, to look for a higher point on its way in. DFT then converged the best path's top and its products, but didn't follow the path between them. A saddle has a negative curvature in DFT along the reacting bonds, and may have soft unstable motions besides. Where none was reached, the top is a structure that springs held, without the springs' energy, which can lie above or below the true saddle. Where the way in has a top too, the values are for the one whose free energy at 500 K is estimated to be higher, and each rate takes whichever is higher by its own method and temperature. A second learned potential also annealed some of the best structures, and its structure is used where DFT found that clearly lower. A lower pose or path, or another reaction altogether, may exist.", "states": "All of these are r²SCAN+rVV10's, unless a key names another method. An atom's number is its place in the cell, and a bonded neighbour is any atom within about 1.3 times the sum of the covalent radii, which at a saddle can be a mere contact. Energies count from the surface before the step, with any arriving gas far away. A slab's gap and edges are those of the whole thin slab at its k-points, surface states and underside included, so they aren't the material's own. The dipole is the whole cell's, and is positive where its positive end is on top. The room above a site is the mean distance to the inhibitors' nearest heavy atom from points 1.5, 3 and 4.5 Å above it, each counted up to 6 Å. Positions are those of the precursor and the atoms that hold it, with the vacuum along +z.", "rates": "Rates are by transition-state theory, from each named method's energies on r²SCAN+rVV10's structures, with a value for each temperature. The spread is the range of the methods' logarithms. rev-vdW-DF2 and optB88-vdW are close kin, so their agreement shows little. Gases are ideal, with their translation, rigid rotation, symmetry number and spin. Calculated vibrations are r²SCAN+rVV10's harmonic ones, of the whole molecule and of the surface's light atoms that it engages. A small imaginary one counts as real, and any under 50 cm⁻¹ is raised to that. Estimated vibrations come from a rule of ours, which turns a gas's rigid motions into soft vibrations and is fitted to calculated ones, so their prefactors are only typical ones. On 919 calculated states, most of them outside that fit, it misses the free energy's thermal part by 12% on average (about 13-fold in a rate at 280 °C), and by far more with bulky ligands, so it's shifted to match a like calculated state where there is one. Every site is taken to cover 0.2 nm², to match the calculated one, to ignore its neighbours and to trap each molecule that strikes it while it's empty. Desorption follows from that by detailed balance. “At once” marks a constant over kT/h, about 10¹³ s⁻¹, where this theory fails and no spread is given. A reaction's rate is how fast an unreacted site is converted for good, if that were its only reaction. A product can fall back until its by-product leaves, or until a further step uses it up, which is assumed to take a second. Only the time that a site spends unreacted is counted, so a rate can exceed that step's. The rate includes the wait for a molecule, so it can't exceed the collisions, and methods that all reach that limit may still differ on the barrier. Tunnelling, other conformers and a weakly bound molecule's free gliding are left out, so the spread isn't the whole error. These are single steps on an ideal face, and not rates of growth."}, "known_errors": ["This method's transition states missed our check against measurements: r²SCAN+rVV10 put 18 of 19, mostly of small molecules on silicon and metals, lower against the gas than experiments do, and was off by 0.38 eV on average (76% of their mean size, or 3.7 decades in a rate at 250 °C), and rev-vdW-DF2 by 0.30 eV (59%). A second check judged r²SCAN+rVV10's mean errors by pass marks that we fixed beforehand. Its measurements are mostly of small molecules, and its desorptions mostly of weakly bound ones, near 200 K. The 55 free-energy barriers to desorption from metals were 22% off, mostly too high, which passes, but is no better than guessing one value for all (rev-vdW-DF2 was 30% off, mostly too low, and misses). Without Au and Ag r²SCAN+rVV10's error is 32%, which would miss. The 31 on bare oxides and graphite were 18% off, which passes (rev-vdW-DF2 was 29% off, and misses). The 20 prefactors of desorption were 1.5 decades off, mostly too high, which only just passes, but is no better than guessing one value for all. The 16 free-energy barriers to a first reaction on metals were 26% off, mostly too low, which misses (rev-vdW-DF2 was 26% off, mostly too low, and misses). The 14 free-energy barriers to a layer's decomposition on metals were 51% off, mostly too high, which misses, and is no better than guessing one value for all (rev-vdW-DF2 was 50% off, and misses). The worst was four times too high, in a perfect layer that left its fragments no free site, and 3 more layers gave no value. The 10 chances that a precursor reacts at a collision were 4.2 decades off, too high in 8, which misses, and is no better than guessing one value for all (rev-vdW-DF2 was 4.0 decades off, too high in 8, and misses). About half of those references are our estimates from the dose that saturates a face, whereas the calculation is for its best site. The 12 chances that H₂ or CH₄ reacts at a collision with a metal were 1.6 decades off, too high in 12, which passes (rev-vdW-DF2 was 1.0 decades off, too high in 10, and passes). The 43 full layers' densities were 27% off, which misses. On metals the outcome was right for 42 of 43 molecules that react on heating, and 18 of 27 that leave whole, which misses. Another 5 of its slowest cases hadn't ended. No rate was checked for a precursor of Mo, Ru or Hf, on a native oxide, or for any precursor on a layer.", "The layer is one packing in a small periodic cell, on an ideal slab, and a missing molecule repeats in every cell. A real layer has a range of gaps, and boundaries and dirt, and can spread aside to make room. A co-reactant can also change it, as by hydrolysing a silane's remaining ligands. So these numbers don't say whether a real film grows. No barrier in a layer has been checked against a measurement.", "Forty cases on layers were searched again, from another seed and with twice the effort. In r²SCAN+rVV10, 76 bound states moved by 0.06 eV on average (5% of the binding), and three were lower by 0.2 to 0.9 eV. 126 reactions' tops moved by 0.15 eV (13% of their mean distance from the gas's level): 12 were lower by 0.2 to 1.3 eV, and 14 higher by 0.2 to 1.0. So the fastest rate at 250 °C moved over a hundredfold on 17 of 75 faces. Both searches share their potentials and their rules for sites, and can miss the same path.", "Outside the rates, energies are electronic ones, extrapolated to no smearing, with no zero-point, thermal or entropy terms and no spin–orbit coupling. They hold for this slab and coverage, and the slab's size wasn't varied for this case.", "These are calculated steps on ideal slabs, and no forecast of whether or where a film grows, even where the methods agree. A rule that we built on such steps called 22 of 50 published cases of selective deposition rightly (44%), where always saying “no selectivity” gets 25.", "The Si₃N₄ slab isn't in its lowest form. The values here count from the slab as it was prepared, unless they say otherwise."], "doubts": ["This is one patch of 1.2 nm² of one glass, whose sites differ from each other and from other patches'. Its top has tetrahedra that share an edge, which may be unusually reactive."], "on_the_full_layer": {"doubts": ["Some of these results are doubtful; see the notes after them."], "the_layer_alone": {"room_above_the_roomiest_site_Å": 4.1, "gap_eV": {"r²SCAN+rVV10": 3.69, "HSE06-D3(BJ)": 4.22}, "band_edges_from_the_vacuum_eV": {"r²SCAN+rVV10": {"highest_filled": -4.24, "lowest_empty": -0.55}, "HSE06-D3(BJ)": {"highest_filled": -4.87, "lowest_empty": -0.65}}, "dipole_e_Å": 0.66}, "binding": {"value": {"quantity": "adsorption energy of the whole precursor, which is negative where it binds", "eV": {"r²SCAN+rVV10": -0.91, "HSE06-D3(BJ)": -1.08, "optB88-vdW": -0.88, "rev-vdW-DF2": -0.62}, "agreement": "The slab's 4 methods with dispersion agree on the sign, and span 0.46 eV, or 51% of r²SCAN+rVV10's value."}, "held_by": "bonding of its Mo to the face's N and hydrogen bonding of its Cl to the face's H", "shortest_distances_Å": {"its Cl to the face's H": 2.17, "its Mo to the face's N": 2.41}, "height_of_its_Mo_above_the_undisturbed_layer's_highest_heavy_atom_Å": -3.3, "bader_charge_of_the_bound_molecule_e": -0.17}, "reactions": [{"sort": "exchange of its Cl with the face's N–H", "equation": "N–H* + MoO₂Cl₂ → N–MoO₂Cl* + HCl", "outcome": "DFT converged a saddle. On the way in between the inhibitors, the potential found no hump that lay above both its own top of the reaction and a level 1.1 eV under the gas.", "doubts": ["Some of these results are doubtful; see the notes after them."], "values": [{"quantity": "energy of the saddle, from the layer and the gas apart", "eV": {"r²SCAN+rVV10": 0.33, "HSE06-D3(BJ)": 0.31, "optB88-vdW": 0.24, "rev-vdW-DF2": 0.44}, "agreement": "The slab's 4 methods with dispersion agree on the sign, and span 0.20 eV, or 61% of r²SCAN+rVV10's value."}, {"quantity": "barrier, from the bound precursor to the saddle", "eV": {"r²SCAN+rVV10": 1.24, "HSE06-D3(BJ)": 1.39, "optB88-vdW": 1.12, "rev-vdW-DF2": 1.07}, "agreement": "The slab's 4 methods with dispersion span 0.32 eV, or 26% of r²SCAN+rVV10's value."}, {"quantity": "reaction energy with its last product in the gas, from the layer and the gas apart", "eV": {"r²SCAN+rVV10": 0.19, "HSE06-D3(BJ)": -0.05, "optB88-vdW": 0.1, "rev-vdW-DF2": 0.25}, "agreement": "The slab's 4 methods with dispersion disagree on the sign, and span 0.30 eV, or 158% of r²SCAN+rVV10's value."}], "notes": ["HSE06-D3(BJ)'s values are less sure, since the program warned of the reaction's top (dispersion reference change)."], "states": [{"state": "the reaction's top", "energy_eV": 0.33, "lengths_Å": {"Mo146–N67": 2.1, "N67–H88": 1.71, "Mo146–Cl149": 2.77, "H88–Cl149": 1.38}, "height_of_its_Mo_above_the_undisturbed_layer's_highest_heavy_atom_Å": -4.7, "bonded_neighbours_Å": {"N67": "Si60 1.81, Si52 1.81, Mo146 2.10", "H88": "Cl149 1.38", "Mo146": "O147 1.69, O148 1.72, N67 2.10, N99 2.37, Cl150 2.32, Cl149 2.77", "Cl149": "H88 1.38, Mo146 2.77"}, "bader_charges_e": {"N67": -2.02, "H88": 0.41, "Mo146": 2.53, "Cl149": -0.46}, "gap_eV": {"r²SCAN+rVV10": 1.15, "HSE06-D3(BJ)": 2.08}, "dipole_e_Å": 0.32}, {"state": "the surface without what leaves", "energy_eV": 0.19, "lengths_Å": {"Mo146–N67": 1.93}, "height_of_its_Mo_above_the_undisturbed_layer's_highest_heavy_atom_Å": -4.7, "bonded_neighbours_Å": {"N67": "Si60 1.81, Si52 1.81, Mo146 1.93", "Mo146": "O147 1.70, O148 1.74, N67 1.93, N99 2.40, Cl150 2.30"}, "bader_charges_e": {"N67": -1.93, "Mo146": 2.52}, "gap_eV": {"r²SCAN+rVV10": 1.16, "HSE06-D3(BJ)": 2.09}, "dipole_e_Å": 0.39}], "positions_Å": {"the reaction's top": "Si52 4.69 7.93 11.62; Si60 4.32 10.67 12.30; N67 5.19 9.18 12.83; Si69 2.14 9.31 13.03; H88 6.13 10.09 13.92; N99 7.14 7.59 14.16; Mo146 4.87 8.09 14.60; O147 4.66 6.49 14.09; O148 3.28 8.73 14.71; Cl149 6.16 10.45 15.26; Cl150 5.28 7.73 16.85"}, "notes_on_the_results": {"doubts": ["Its saddle wasn't followed down to the reactants and the products.", "In the learned potential its products didn't keep the equation's bonds while they lay together on the surface, so only their energy apart is given."]}}, {"sort": "an attack across the B–N bond that anchors the inhibitor", "equation": "N–[C₆H₁₂BO₂]* + MoO₂Cl₂ → N–MoOCl₂(O[C₆H₁₂BO₂])*", "outcome": "DFT converged a saddle, which in the learned potential leads from the whole precursor to the products. On the way in between the inhibitors, the potential found no hump that lay above both its own top of the reaction and a level 1.1 eV under the gas.", "values": [{"quantity": "energy of the saddle, from the layer and the gas apart", "eV": {"r²SCAN+rVV10": 0.59, "HSE06-D3(BJ)": 0.57, "optB88-vdW": 0.52, "rev-vdW-DF2": 0.77}, "agreement": "The slab's 4 methods with dispersion agree on the sign, and span 0.25 eV, or 42% of r²SCAN+rVV10's value."}, {"quantity": "barrier, from the bound precursor to the saddle", "eV": {"r²SCAN+rVV10": 1.49, "HSE06-D3(BJ)": 1.65, "optB88-vdW": 1.4, "rev-vdW-DF2": 1.39}, "agreement": "The slab's 4 methods with dispersion span 0.26 eV, or 17% of r²SCAN+rVV10's value."}, {"quantity": "reaction energy with all the products on the surface, from the layer and the gas apart", "eV": {"r²SCAN+rVV10": -0.62, "HSE06-D3(BJ)": -0.7, "optB88-vdW": -0.72, "rev-vdW-DF2": -0.46}, "agreement": "The slab's 4 methods with dispersion agree on the sign, and span 0.26 eV, or 42% of r²SCAN+rVV10's value."}], "states": [{"state": "the reaction's top", "energy_eV": 0.59, "lengths_Å": {"B125–O147": 1.45, "Mo146–N102": 2.08, "B125–N102": 2.1}, "height_of_its_Mo_above_the_undisturbed_layer's_highest_heavy_atom_Å": -2.6, "bonded_neighbours_Å": {"N102": "H103 1.02, Si71 1.78, Mo146 2.08", "B125": "O133 1.38, O126 1.39, O147 1.45", "Mo146": "O148 1.66, O147 1.85, N102 2.08, Cl149 2.28, Cl150 2.33", "O147": "B125 1.45, Mo146 1.85"}, "bader_charges_e": {"N102": -1.6, "B125": 2.37, "Mo146": 2.51, "O147": -1.21}, "gap_eV": {"r²SCAN+rVV10": 0.12, "HSE06-D3(BJ)": 0.83}, "dipole_e_Å": 0.25}, {"state": "the products on the surface", "energy_eV": -0.62, "lengths_Å": {"B125–O147": 1.36, "Mo146–N102": 1.92, "B125–N102": 4.06}, "height_of_its_Mo_above_the_undisturbed_layer's_highest_heavy_atom_Å": -2.8, "bonded_neighbours_Å": {"N102": "H103 1.02, Si71 1.76, Mo146 1.92", "B125": "O147 1.36, O126 1.37, O133 1.37", "Mo146": "O148 1.67, O147 1.87, N102 1.92, Cl149 2.34, Cl150 2.38", "O147": "B125 1.36, Mo146 1.87"}, "bader_charges_e": {"N102": -1.5, "B125": 2.41, "Mo146": 2.54, "O147": -1.33}, "gap_eV": {"r²SCAN+rVV10": 0.71, "HSE06-D3(BJ)": 1.45}, "dipole_e_Å": 0.01}]}], "rates": {"celsius": [250, 400, 550], "gas_pressure_Pa": 10, "log10_collisions_with_a_site_per_second": [4.2, 4.2, 4.1], "the_whole_molecule": {"vibrations": "estimated", "entropy_of_adsorption_J_per_mol_K_at_400_C_and_1_bar": -199, "desorption": {"log10_prefactor_per_second_at_400_C": 18.3, "arrhenius_activation_energy_eV_at_400_C": {"r²SCAN+rVV10": 0.88, "optB88-vdW": 0.85, "HSE06-D3(BJ)": 1.06}, "log10_rate_constant_per_second": {"r²SCAN+rVV10": [9.8, 11.7, 12.9], "rev-vdW-DF2": [12.5, "at once", "at once"], "optB88-vdW": [10.1, 11.9, 13.1], "HSE06-D3(BJ)": [8.1, 10.4, 11.8], "spread": [4.4, null, null]}}, "log10_share_of_sites_taken_if_it_did_not_react": {"r²SCAN+rVV10": [-5.6, -7.6, -8.8], "rev-vdW-DF2": [-8.3, -9.7, -10.5], "optB88-vdW": [-5.8, -7.8, -9.0], "HSE06-D3(BJ)": [-3.9, -6.2, -7.7], "spread": [4.4, 3.5, 2.8]}}, "reactions": [{"equation": "N–H* + MoO₂Cl₂ → N–MoO₂Cl* + HCl", "vibrations": "calculated and estimated", "over_its_transition_state_from_the_bound_molecule": {"log10_prefactor_per_second_at_400_C": 13.2, "arrhenius_activation_energy_eV_at_400_C": {"r²SCAN+rVV10": 1.24, "rev-vdW-DF2": 1.07, "optB88-vdW": 1.12, "HSE06-D3(BJ)": 1.4}, "log10_rate_constant_per_second": {"r²SCAN+rVV10": [1.3, 3.9, 5.6], "rev-vdW-DF2": [2.9, 5.2, 6.7], "optB88-vdW": [2.4, 4.8, 6.3], "HSE06-D3(BJ)": [-0.2, 2.7, 4.7], "spread": [3.1, 2.5, 2.0]}}, "log10_chance_that_a_colliding_molecule_reacts_before_it_leaves": {"r²SCAN+rVV10": [-8.5, -7.8, -7.3], "rev-vdW-DF2": [-9.6, -8.7, -8.0], "optB88-vdW": [-7.7, -7.1, -6.7], "HSE06-D3(BJ)": [-8.4, -7.7, -7.2], "spread": [1.9, 1.6, 1.3]}, "log10_rate_per_site_per_second_if_it_were_the_only_reaction": {"r²SCAN+rVV10": [-4.3, -3.6, -3.2], "rev-vdW-DF2": [-5.4, -4.5, -3.9], "optB88-vdW": [-3.4, -3.0, -2.6], "HSE06-D3(BJ)": [-4.1, -3.5, -3.1], "spread": [2.0, 1.5, 1.3]}}, {"equation": "N–[C₆H₁₂BO₂]* + MoO₂Cl₂ → N–MoOCl₂(O[C₆H₁₂BO₂])*, where the inhibitor's group is in square brackets", "note": "By r²SCAN+rVV10 at 250 °C its product mostly falls back, so its rate rests on the assumed further step, and would be higher if that is quicker.", "vibrations": "calculated and estimated", "over_its_transition_state_from_the_bound_molecule": {"log10_prefactor_per_second_at_400_C": 13.2, "log10_rate_constant_per_second": {"r²SCAN+rVV10": [-2.0, 1.4, 3.5], "rev-vdW-DF2": [-1.0, 2.1, 4.1], "optB88-vdW": [-1.1, 2.1, 4.1], "HSE06-D3(BJ)": [-3.5, 0.2, 2.6], "spread": [2.5, 1.9, 1.5]}}, "log10_rate_per_site_per_second_if_it_were_the_only_reaction": {"r²SCAN+rVV10": [-8.7, -10.0, -10.8], "rev-vdW-DF2": [-10.3, -11.2, -11.8], "optB88-vdW": [-7.8, -9.2, -10.2], "HSE06-D3(BJ)": [-8.1, -9.4, -10.3], "spread": [2.5, 2.0, 1.6]}}]}, "notes_on_the_results": {"doubts": ["D3's coefficients for Mo switch near these structures, by a step of about 0.14 eV for each such atom, so HSE06-D3(BJ)'s values are less sure."]}}, "on_the_layer_with_one_molecule_missing": {"the_layer_alone": {"room_above_the_roomiest_site_Å": 5.7, "gap_eV": {"r²SCAN+rVV10": 3.78, "HSE06-D3(BJ)": 4.36}, "band_edges_from_the_vacuum_eV": {"r²SCAN+rVV10": {"highest_filled": -4.38, "lowest_empty": -0.59}, "HSE06-D3(BJ)": {"highest_filled": -5.0, "lowest_empty": -0.65}}, "dipole_e_Å": 0.58}, "binding": {"value": {"quantity": "adsorption energy of the whole precursor, which is negative where it binds", "eV": {"r²SCAN+rVV10": -1.47, "HSE06-D3(BJ)": -1.7, "optB88-vdW": -1.51, "rev-vdW-DF2": -1.28}, "agreement": "The slab's 4 methods with dispersion agree on the sign, and span 0.42 eV, or 29% of r²SCAN+rVV10's value."}, "held_by": "bonding of its Mo to the face's N and hydrogen bonding of its O to the face's H", "shortest_distances_Å": {"its O to the face's H": 2.12, "its Mo to the face's N": 2.25}, "height_of_its_Mo_above_the_undisturbed_layer's_highest_heavy_atom_Å": -3.0, "bader_charge_of_the_bound_molecule_e": -0.25}, "reactions": [{"sort": "exchange of its Cl with the face's N–H", "equation": "N–H* + MoO₂Cl₂ → N–MoO₂Cl* + HCl", "outcome": "DFT converged a saddle, which in the learned potential leads from the whole precursor to the products. On the way in between the inhibitors, the potential found no hump that lay above both its own top of the reaction and a level 1.1 eV under the gas.", "values": [{"quantity": "energy of the saddle, from the layer and the gas apart", "eV": {"r²SCAN+rVV10": -0.16, "HSE06-D3(BJ)": -0.41, "optB88-vdW": -0.26, "rev-vdW-DF2": -0.08}, "agreement": "The slab's 4 methods with dispersion agree on the sign, and span 0.33 eV, or 206% of r²SCAN+rVV10's value."}, {"quantity": "barrier, from the bound precursor to the saddle", "eV": {"r²SCAN+rVV10": 1.31, "HSE06-D3(BJ)": 1.3, "optB88-vdW": 1.25, "rev-vdW-DF2": 1.2}, "agreement": "The slab's 4 methods with dispersion span 0.11 eV, or 8% of r²SCAN+rVV10's value."}, {"quantity": "reaction energy with all the products on the surface, from the layer and the gas apart", "eV": {"r²SCAN+rVV10": -0.51, "HSE06-D3(BJ)": -0.8, "optB88-vdW": -0.65, "rev-vdW-DF2": -0.46}, "agreement": "The slab's 4 methods with dispersion agree on the sign, and span 0.34 eV, or 67% of r²SCAN+rVV10's value."}, {"quantity": "reaction energy with its last product in the gas, from the layer and the gas apart", "eV": {"r²SCAN+rVV10": -0.04, "HSE06-D3(BJ)": -0.3, "optB88-vdW": -0.13, "rev-vdW-DF2": -0.01}, "agreement": "The slab's 4 methods with dispersion agree on the sign, and span 0.29 eV, about a value near zero."}], "states": [{"state": "the reaction's top", "energy_eV": -0.16, "lengths_Å": {"Mo126–N93": 1.97, "N93–H94": 1.51, "Mo126–Cl130": 3.46, "H94–Cl130": 1.43}, "height_of_its_Mo_above_the_undisturbed_layer's_highest_heavy_atom_Å": -2.8, "bonded_neighbours_Å": {"N93": "H95 1.07, Si62 1.78, Mo126 1.97", "H94": "Cl130 1.43", "Mo126": "O127 1.68, O128 1.69, N93 1.97, Cl129 2.27", "Cl130": "H94 1.43"}, "bader_charges_e": {"N93": -1.66, "H94": 0.41, "Mo126": 2.49, "Cl130": -0.53}, "gap_eV": {"r²SCAN+rVV10": 1.42, "HSE06-D3(BJ)": 2.34}, "dipole_e_Å": 0.07}, {"state": "the products on the surface", "energy_eV": -0.51, "lengths_Å": {"Mo126–N93": 1.87, "N93–H94": 4.01, "Mo126–Cl130": 4.18, "H94–Cl130": 1.32}, "height_of_its_Mo_above_the_undisturbed_layer's_highest_heavy_atom_Å": -2.9, "bonded_neighbours_Å": {"N93": "H95 1.08, Si62 1.75, Mo126 1.87", "H94": "Cl130 1.32", "Mo126": "O127 1.68, O128 1.73, N93 1.87, Cl129 2.27", "Cl130": "H94 1.32"}, "bader_charges_e": {"N93": -1.64, "H94": 0.39, "Mo126": 2.5, "Cl130": -0.42}, "gap_eV": {"r²SCAN+rVV10": 1.65, "HSE06-D3(BJ)": 2.58}, "dipole_e_Å": 0.06}, {"state": "the surface without what leaves", "energy_eV": -0.04, "lengths_Å": {"Mo126–N93": 1.9}, "height_of_its_Mo_above_the_undisturbed_layer's_highest_heavy_atom_Å": -2.9, "bonded_neighbours_Å": {"N93": "H95 1.05, Si62 1.75, Mo126 1.90", "Mo126": "O127 1.69, O128 1.70, N93 1.90, Cl129 2.28"}, "bader_charges_e": {"N93": -1.66, "Mo126": 2.5}, "gap_eV": {"r²SCAN+rVV10": 1.84, "HSE06-D3(BJ)": 2.77}, "dipole_e_Å": 0.11}], "positions_Å": {"the reaction's top": "Si62 6.45 1.76 12.52; N93 6.35 2.71 14.03; H94 5.76 4.09 14.23; H95 7.36 2.97 14.23; Mo126 5.34 1.96 15.55; O127 6.01 2.66 16.93; O128 3.72 2.42 15.46; Cl129 5.50 -0.29 15.77; Cl130 5.11 5.29 14.63"}}, {"sort": "an attack across the B–N bond that anchors the inhibitor", "equation": "N–[C₆H₁₂BO₂]* + MoO₂Cl₂ → N–MoOCl₂(O[C₆H₁₂BO₂])*", "outcome": "DFT converged a saddle, which in the learned potential leads from the whole precursor to the products. On the way in between the inhibitors, the potential found no hump that lay above both its own top of the reaction and a level 1.1 eV under the gas.", "values": [{"quantity": "energy of the saddle, from the layer and the gas apart", "eV": {"r²SCAN+rVV10": 0.71, "HSE06-D3(BJ)": 0.76, "optB88-vdW": 0.69, "rev-vdW-DF2": 0.89}, "agreement": "The slab's 4 methods with dispersion agree on the sign, and span 0.20 eV, or 28% of r²SCAN+rVV10's value."}, {"quantity": "barrier, from the bound precursor to the saddle", "eV": {"r²SCAN+rVV10": 2.18, "HSE06-D3(BJ)": 2.46, "optB88-vdW": 2.19, "rev-vdW-DF2": 2.17}, "agreement": "The slab's 4 methods with dispersion span 0.29 eV, or 13% of r²SCAN+rVV10's value."}, {"quantity": "reaction energy with all the products on the surface, from the layer and the gas apart", "eV": {"r²SCAN+rVV10": -1.15, "HSE06-D3(BJ)": -1.27, "optB88-vdW": -1.18, "rev-vdW-DF2": -0.93}, "agreement": "The slab's 4 methods with dispersion agree on the sign, and span 0.34 eV, or 30% of r²SCAN+rVV10's value."}], "states": [{"state": "the reaction's top", "energy_eV": 0.71, "lengths_Å": {"B105–O127": 1.4, "Mo126–N72": 2.11, "B105–N72": 2.11}, "height_of_its_Mo_above_the_undisturbed_layer's_highest_heavy_atom_Å": -3.4, "bonded_neighbours_Å": {"N72": "Si69 1.77, Si59 1.80, Mo126 2.11", "B105": "O106 1.40, O127 1.40, O113 1.41", "Mo126": "O128 1.67, O127 1.89, N72 2.11, N96 2.42, Cl130 2.43, Cl129 2.46", "O127": "B105 1.40, Mo126 1.89"}, "bader_charges_e": {"N72": -2.01, "B105": 2.39, "Mo126": 2.51, "O127": -1.28}, "gap_eV": {"r²SCAN+rVV10": 1.13, "HSE06-D3(BJ)": 2.0}, "dipole_e_Å": -0.33}, {"state": "the products on the surface", "energy_eV": -1.15, "lengths_Å": {"B105–O127": 1.36, "Mo126–N72": 1.85, "B105–N72": 4.09}, "height_of_its_Mo_above_the_undisturbed_layer's_highest_heavy_atom_Å": -2.6, "bonded_neighbours_Å": {"N72": "Si69 1.81, Si59 1.83, Mo126 1.85", "B105": "O127 1.36, O106 1.37, O113 1.38", "Mo126": "O128 1.67, O127 1.93, N72 1.85, Cl129 2.36, Cl130 2.38", "O127": "B105 1.36, Mo126 1.93"}, "bader_charges_e": {"N72": -1.8, "B105": 2.41, "Mo126": 2.52, "O127": -1.39}, "gap_eV": {"r²SCAN+rVV10": 1.35, "HSE06-D3(BJ)": 2.22}, "dipole_e_Å": -0.18}]}], "rates": {"celsius": [250, 400, 550], "gas_pressure_Pa": 10, "log10_collisions_with_a_site_per_second": [4.2, 4.2, 4.1], "the_whole_molecule": {"vibrations": "estimated", "entropy_of_adsorption_J_per_mol_K_at_400_C_and_1_bar": -184, "desorption": {"log10_prefactor_per_second_at_400_C": 17.5, "arrhenius_activation_energy_eV_at_400_C": {"r²SCAN+rVV10": 1.5, "rev-vdW-DF2": 1.32, "optB88-vdW": 1.54, "HSE06-D3(BJ)": 1.74}, "log10_rate_constant_per_second": {"r²SCAN+rVV10": [3.0, 6.3, 8.3], "rev-vdW-DF2": [4.8, 7.7, 9.5], "optB88-vdW": [2.7, 6.0, 8.1], "HSE06-D3(BJ)": [0.8, 4.5, 6.9], "spread": [4.0, 3.2, 2.6]}}, "log10_share_of_sites_taken_if_it_did_not_react": {"r²SCAN+rVV10": [0.0, -2.1, -4.2], "rev-vdW-DF2": [-0.7, -3.5, -5.4], "optB88-vdW": [0.0, -1.9, -4.0], "HSE06-D3(BJ)": [0.0, -0.5, -2.8], "spread": [0.7, 3.0, 2.6]}}, "reactions": [{"equation": "N–H* + MoO₂Cl₂ → N–MoO₂Cl* + HCl", "vibrations": "calculated and estimated", "over_its_transition_state_from_the_bound_molecule": {"log10_prefactor_per_second_at_400_C": 13.2, "arrhenius_activation_energy_eV_at_400_C": {"r²SCAN+rVV10": 1.31, "rev-vdW-DF2": 1.21, "optB88-vdW": 1.25, "HSE06-D3(BJ)": 1.3}, "log10_rate_constant_per_second": {"r²SCAN+rVV10": [0.6, 3.4, 5.2], "rev-vdW-DF2": [1.6, 4.2, 5.9], "optB88-vdW": [1.2, 3.8, 5.6], "HSE06-D3(BJ)": [0.7, 3.5, 5.3], "spread": [1.0, 0.8, 0.7]}}, "log10_reverse_rate_constant_per_second": {"r²SCAN+rVV10": [9.4, 10.3, 10.8], "rev-vdW-DF2": [9.2, 10.0, 10.6], "optB88-vdW": [9.0, 9.9, 10.5], "HSE06-D3(BJ)": [9.0, 9.9, 10.5], "spread": [0.4, 0.4, 0.3]}, "desorption_of_its_by_product": {"log10_prefactor_per_second_at_400_C": 15.3, "arrhenius_activation_energy_eV_at_400_C": {"r²SCAN+rVV10": 0.49, "rev-vdW-DF2": 0.47, "optB88-vdW": 0.54, "HSE06-D3(BJ)": 0.51}, "log10_rate_constant_per_second": {"r²SCAN+rVV10": [10.5, 11.6, 12.3], "rev-vdW-DF2": [10.8, 11.8, 12.4], "optB88-vdW": [10.1, 11.3, 12.0], "HSE06-D3(BJ)": [10.3, 11.5, 12.2], "spread": [0.7, 0.5, 0.4]}}, "log10_chance_that_a_colliding_molecule_reacts_before_it_leaves": {"r²SCAN+rVV10": [-2.5, -2.9, -3.1], "rev-vdW-DF2": [-3.2, -3.5, -3.6], "optB88-vdW": [-1.6, -2.2, -2.6], "HSE06-D3(BJ)": [-0.4, -1.1, -1.7], "spread": [2.8, 2.4, 1.9]}, "log10_rate_per_site_per_second_if_it_were_the_only_reaction": {"r²SCAN+rVV10": [0.5, 1.2, 1.0], "rev-vdW-DF2": [0.9, 0.7, 0.5], "optB88-vdW": [1.1, 2.0, 1.6], "HSE06-D3(BJ)": [0.7, 2.9, 2.5], "spread": [0.6, 2.2, 2.0]}}, {"equation": "N–[C₆H₁₂BO₂]* + MoO₂Cl₂ → N–MoOCl₂(O[C₆H₁₂BO₂])*, where the inhibitor's group is in square brackets", "note": "By r²SCAN+rVV10 at 550 °C its product mostly falls back, so its rate rests on the assumed further step, and would be higher if that is quicker.", "vibrations": "estimated", "over_its_transition_state_from_the_bound_molecule": {"log10_prefactor_per_second_at_400_C": 13.2, "log10_rate_constant_per_second": {"r²SCAN+rVV10": [-8.3, -3.5, -0.5], "rev-vdW-DF2": [-8.2, -3.5, -0.4], "optB88-vdW": [-8.5, -3.6, -0.6], "HSE06-D3(BJ)": [-11.0, -5.6, -2.2], "spread": [2.8, 2.1, 1.8]}}, "log10_rate_per_site_per_second_if_it_were_the_only_reaction": {"r²SCAN+rVV10": [-8.3, -5.7, -6.2], "rev-vdW-DF2": [-8.9, -7.0, -7.5], "optB88-vdW": [-8.5, -5.5, -6.0], "HSE06-D3(BJ)": [-11.0, -6.2, -5.6], "spread": [2.7, 1.5, 1.9]}}]}}, "run_times": ["annealing of the layer with the learned potential PET-MAD and D3(BJ), 2 runs (125 to 145 atoms): 356 to 860 s each on 16 vCPUs (AMD EPYC, Intel Xeon).", "search for the precursor's poses on the layer with the learned potential PET-MAD and D3(BJ), 2 runs (130 to 150 atoms): 451 to 786 s each on 16 vCPUs (Intel Xeon).", "search for the precursor's reaction in the layer with the learned potential PET-MAD and D3(BJ), 4 runs (130 to 150 atoms): 2,050 to 4,122 s each on 16 vCPUs (AMD EPYC, Intel Xeon).", "r²SCAN+rVV10 relaxation of a molecule in the DFT code, with the learned potential PET-MAD choosing the steps, 2 runs (2 to 5 atoms): 15 to 22 s each on 8 vCPUs (AMD EPYC).", "r²SCAN+rVV10 single point of a molecule in the DFT code, with a search for lower electronic states, 2 runs (2 to 5 atoms): 16 to 33 s each on 8 vCPUs (AMD EPYC).", "r²SCAN+rVV10 relaxation, with the learned potential PET-MAD choosing the steps, 21 runs (125 to 150 atoms): 22 to 227 s each on 16 vCPUs (AMD EPYC, Intel Xeon).", "anneals by molecular dynamics, and relaxations with a learned potential, and not DFT, 8 runs (130 to 150 atoms): 128 to 228 s each on one shared H100.", "r²SCAN+rVV10 single point, with a search for lower electronic states, 13 runs (125 to 150 atoms): 44 to 219 s each on 16 vCPUs (AMD EPYC, Intel Xeon).", "r²SCAN+rVV10 search for a saddle in the DFT code, with the learned potential PET-MAD choosing the steps, 6 runs (130 to 150 atoms): 71 to 859 s each on 16 vCPUs (AMD EPYC).", "rev-vdW-DF2 single point, with a search for lower electronic states, 2 runs (125 to 145 atoms): 68 to 82 s each on 16 vCPUs (AMD EPYC, Intel Xeon).", "optB88-vdW single point, with a search for lower electronic states, 2 runs (125 to 145 atoms): 39 to 110 s each on 16 vCPUs (AMD EPYC).", "HSE06-D3(BJ) single point, with a search for lower electronic states, 2 runs (125 to 145 atoms): 135 to 153 s each on 16 vCPUs (AMD EPYC).", "rev-vdW-DF2 single point of a molecule in the DFT code, with a search for lower electronic states, 2 runs (2 to 5 atoms): 15 to 16 s each on 8 vCPUs (AMD EPYC).", "optB88-vdW single point of a molecule in the DFT code, with a search for lower electronic states, 2 runs (2 to 5 atoms): 11 to 15 s each on 8 vCPUs (AMD EPYC).", "HSE06-D3(BJ) single point of a molecule in the DFT code, with a search for lower electronic states, 2 runs (2 to 5 atoms): 14 to 23 s each on 8 vCPUs (AMD EPYC).", "rev-vdW-DF2 single points on 5 structures in the DFT code, with a search for lower electronic states (150 atoms): 354 s on 16 vCPUs (AMD EPYC).", "optB88-vdW single points on 5 structures in the DFT code, with a search for lower electronic states (150 atoms): 250 s on 16 vCPUs (AMD EPYC).", "HSE06-D3(BJ) single points on 5 structures in the DFT code, with a search for lower electronic states (150 atoms): 981 s on 16 vCPUs (AMD EPYC).", "r²SCAN+rVV10 force constants by finite differences in the DFT code, 6 runs (125 to 150 atoms): 130 to 1,286 s each on 16 vCPUs (AMD EPYC, Intel Xeon).", "r²SCAN+rVV10 force constants by finite differences in the DFT code (5 atoms): 143 s on 8 vCPUs (AMD EPYC).", "rev-vdW-DF2 single points on 6 structures in the DFT code, with a search for lower electronic states (130 atoms): 244 s on 16 vCPUs (AMD EPYC).", "optB88-vdW single points on 6 structures in the DFT code, with a search for lower electronic states (130 atoms): 842 s on 16 vCPUs (Intel Xeon).", "HSE06-D3(BJ) single points on 6 structures in the DFT code, with a search for lower electronic states (130 atoms): 1,600 s on 16 vCPUs (AMD EPYC)."]}